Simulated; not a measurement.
{"formula": "WO3", "space_group": "P2_1/c", "property": "dielectric response", "method": {"name": "r²SCAN perturbation theory, at 0 K", "program": "dft", "known_error": "In our tests against measurements, in r²SCAN, electronic permittivities over 5, in transition metals' compounds, were typically 16% too high (12 crystals), and static ones over 40 were from 6 to 130% too high, the largest worst (8, mostly measured at room temperature)."}, "notes": ["The indices and the reflectance, at normal incidence, hold well below the gap and above the vibrations, and the polarisability is by Clausius and Mossotti's relation. A single permittivity is a mean over directions, and the single index and the reflectance follow from the mean electronic permittivity. The principal indices are listed lowest first, and the birefringence is their spread.", "Tensors have x along a and y in the plane of a and b, and a Born tensor is that of the atom at its site's listed position, with a row for each direction of the field. An element's sites are numbered in the structure's order.", "The listed frequencies are harmonic, at Γ and transverse, with each degenerate set given once. Stability away from Γ wasn't calculated.", "The values leave out spin–orbit coupling.", "The remaining notes are on the crystal's structure and ground state.", "The gap in r²SCAN is typically 20 to 30% too narrow, by our tests."], "structure": {"cell": {"a": 7.341, "b": 7.554, "c": 10.603, "beta": 133.12}, "sites": [["W", "4e", 0.0331, 0.0301, 0.2807], ["W", "4e", 0.4688, 0.5255, 0.7168], ["O", "4e", 0.0229, 0.2406, 0.7353], ["O", "4e", 0.2134, 0.0106, 0.9951], ["O", "4e", 0.2238, 0.0355, 0.5055], ["O", "4e", 0.2787, 0.5339, 0.2787], ["O", "4e", 0.2801, 0.5336, 0.7807], ["O", "4e", 0.5026, 0.7405, 0.2206]], "relaxed_in": "r²SCAN", "starting_structure": "a measured one from the Crystallography Open Database"}, "values": {"static_permittivity": 86.7, "electronic_permittivity": 5.32, "ionic_permittivity": 81.4, "refractive_index": 2.31, "principal_refractive_indices": [2.16, 2.272, 2.478], "birefringence": 0.318, "reflectance_below_the_gap": 0.156, "electronic_polarisability_Å3_per_formula_unit": 7.56, "static_permittivity_tensor": [[228, 0, 1.3], [0, 20.9, 0], [1.3, 0, 11.2]], "electronic_permittivity_tensor": [[6.14, 0, 0.03], [0, 5.16, 0], [0.03, 0, 4.67]], "born_charges_e": [{"site": "W1", "mean": 8.62, "tensor": [[10.26, -1.1, 0.94], [0.8, 8.32, -1.01], [-0.5, 0.21, 7.29]]}, {"site": "W2", "mean": 8.56, "tensor": [[10.25, -1.08, -0.83], [0.66, 8.2, 0.09], [0.62, 0.56, 7.22]]}, {"site": "O1", "mean": -2.81, "tensor": [[-1.37, 0.1, -0.12], [0.16, -6.05, -0.85], [0.07, -0.35, -1.01]]}, {"site": "O2", "mean": -2.47, "tensor": [[-1.26, 0.01, -0.21], [0.06, -1.05, 0.51], [-0.3, 0.27, -5.11]]}, {"site": "O3", "mean": -2.49, "tensor": [[-1.25, 0.04, 0.09], [-0.02, -0.98, 0.46], [0.18, 0.07, -5.24]]}, {"site": "O4", "mean": -3.34, "tensor": [[-7.66, 0.89, -1.01], [0.39, -1.25, 0.1], [-0.5, 0.12, -1.1]]}, {"site": "O5", "mean": -3.31, "tensor": [[-7.6, -0.9, 0.98], [-0.37, -1.25, 0.07], [0.47, 0.1, -1.09]]}, {"site": "O6", "mean": -2.75, "tensor": [[-1.37, 0.07, 0.16], [0.15, -5.94, 0.66], [-0.04, 0.31, -0.96]]}], "infrared_active_frequencies_cm-1": [36, 66, 80, 94, 115, 134, 190, 192, 198, 215, 231, 232, 250, 270, 274, 277, 281, 284, 308, 316, 321, 325, 333, 341, 347, 358, 360, 369, 372, 390, 409, 431, 458, 571, 598, 698, 707, 757, 788, 792, 863, 988, 1022, 1042, 1047], "permittivity_that_each_adds": [0.09, 0.54, 0.19, 69.1, 0.02, 0.01, 0.23, 1.85, 0.01, 0.26, 0.74, 0.54, 0.41, 1.32, 0.14, 0.0, 0.15, 0.32, 0.06, 0.08, 0.15, 0.14, 0.03, 0.05, 0.33, 0.18, 0.0, 0.46, 0.03, 0.01, 0.06, 0.0, 0.0, 0.0, 1.78, 0.85, 0.28, 0.14, 0.7, 0.1, 0.0, 0.0, 0.0, 0.0, 0.0], "other_optical_frequencies_cm-1": [36, 38, 59, 67, 75, 83, 93, 109, 134, 170, 171, 176, 191, 195, 212, 222, 238, 270, 271, 274, 296, 309, 325, 326, 336, 344, 353, 354, 371, 378, 401, 423, 436, 442, 442, 456, 546, 578, 692, 711, 731, 784, 797, 812, 867, 1009, 1044, 1075], "highest_polar_longitudinal_frequency_cm-1": 1047}, "measured": ["Measured: electronic permittivity 5 (300 K).", "Measured: refractive index 2.5 (single crystal, 298 K, mean of principal indices, modified Chaulnes method).", "Measured: refractive index 2.3.", "Measured: size of the birefringence 0.42 (single crystal, 298 K, maximum birefringence, modified Chaulnes method).", "Measured: static permittivity 300."], "ground_state": {"method": "r²SCAN", "program": "dft", "energy_above_hull_meV_per_atom": 0, "magnetic_order": "none"}, "notes_on_the_results": {"notes": ["Of the 81.4 that the ions add to the mean permittivity, 69.1 comes from the vibration at 94 cm⁻¹ (kinetic energy 62% O and 38% W). The lowest vibration that adds 0.1 or more is at 66 cm⁻¹ (74% O and 26% W), and adds 0.54. The polar vibrations' mean frequency, weighted by what each adds and taken over inverse squares, is 100 cm⁻¹.", "The lowest optical vibration's kinetic energy is 96% W, and the highest one's 99% O.", "The structure's symmetry forbids piezoelectricity."]}, "run_times": {"this_property": ["r²SCAN DFPT Γ-point phonons, permittivity and Born charges with their ground state (32 atoms, 36 k-points, 36-point k-mesh for the density and further k-points of its own for the field's response): 10 s on one H100 GPU.", "r²SCAN DFPT Γ-point phonons with their ground state (32 atoms, 128 k-points): 2.9 min on 16 vCPUs (AMD EPYC).", "Together these used 46 vCPU-minutes and 10 s of an H100."]}}